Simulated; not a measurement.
{"formula": "La6YAl", "space_group": "P4/mmm", "property": "relaxed structure and formation energy", "method": {"name": "r²SCAN", "program": "dft", "known_error": "On alloys and other crystals with few anions or none in our tests, it missed measured formation enthalpies by 0.05 eV per atom and volumes by 1.5% on average. Its competing phases and elements may have used any of our builds. Put on one zero, their energies agreed within 0.13 meV per atom in nine of ten, but about one magnetic run in fifty ended in another state."}, "notes": ["A learned potential took the relaxation's first steps, and DFT finished it. No distortion of lower symmetry was looked for, except any that an order of spins or orbitals brings, so the crystal may be unstable against one.", "The hull is built from a list of measured and predicted phases of these elements, in the same method. Most of those were relaxed by a learned potential and then loosely by DFT, which in a few left the potential's cell as it was.", "In our tests the cohesive energies of 22 transition metals missed by 0.4 eV per atom on average, and a compound carries its elements' errors in proportion.", "The states at the Fermi level are averaged over about 0.1 eV.", "A label such as La1 counts that element's sites, in the structure's order.", "The formation energy is relative to double hcp La, hcp Y (ferromagnetic in r²SCAN, unlike the real metal; the moments lower that metal by about 40 meV per Y atom) and fcc Al.", "Our list of phases has no other structure of this formula, so none was compared."], "structure": {"cell": {"a": 5.065, "c": 10.508}, "sites": [["La", "1a", 0, 0, 0], ["La", "1b", 0, 0, 0.5], ["La", "4i", 0, 0.5, 0.2635], ["Y", "1c", 0.5, 0.5, 0], ["Al", "1d", 0.5, 0.5, 0.5]], "relaxed_in": "r²SCAN", "before_relaxation": {"source": "a calculated one from the Alexandria database", "space_group": "P4/mmm", "cell": {"a": 5.074, "c": 10.344}, "sites": [["La", "1a", 0, 0, 0], ["La", "1b", 0, 0, 0.5], ["La", "4i", 0, 0.5, 0.2616], ["Y", "1c", 0.5, 0.5, 0], ["Al", "1d", 0.5, 0.5, 0.5]]}}, "values": {"formation_energy_eV_per_atom": -0.07, "energy_above_hull_meV_per_atom": 59, "cohesive_energy_eV_per_atom": 3.98, "band_gap_eV": 0.0, "states_at_fermi_level_per_eV_per_atom": 1.23, "unenhanced_sommerfeld_coefficient_mJ_per_K2_per_mol_of_atoms": 2.91, "density_g_per_cm3": 5.85, "volume_Å3_per_atom": 33.69, "magnetic_order": "none", "dimensions_of_bonding": 3, "is_polar": false, "nearest_neighbours_Å": {"La–Al": 3.55, "La–La": 3.55, "La–Y": 3.58}, "neighbours": {"La1": "4 Y at 3.58 Å and 8 La at 3.75 Å [cuboctahedron]", "La2": "8 La at 3.55 Å and 4 Al at 3.58 Å [cuboctahedron]", "La3": "8 La (2 at 3.55, 4 at 3.58 and 2 at 3.75 Å), 2 Al at 3.55 Å and 2 Y at 3.75 Å [cuboctahedron]", "Y": "12 La (4 at 3.58 and 8 at 3.75 Å) [cuboctahedron]", "Al": "12 La (8 at 3.55 and 4 at 3.58 Å) [cuboctahedron]"}, "lowest_mixture_of_other_formulas": [{"formula": "La3Al", "space_group": "P6_3/mmc", "share_of_atoms": 0.5, "formation_energy_eV_per_atom": -0.259, "structure_is_from": "the Materials Project"}, {"formula": "La", "share_of_atoms": 0.375}, {"formula": "Y", "share_of_atoms": 0.125}], "energy_above_that_mixture_meV_per_atom": 59}, "notes_on_the_results": {"notes": ["No lower state came from starting with parallel or opposed spins."]}, "run_times": {"relaxation_and_ground_state": ["The learned potential PET-MAD, first guess at the structure, which DFT may not use (8 atoms): 17 s on 4 vCPUs (AMD EPYC).", "r²SCAN single point, 18 runs (8 atoms): from 12 s (128 k-points, light settings) to 48 s (128 k-points, spin-polarised, light settings) on 4 vCPUs (AMD EPYC), summing to 9.4 min.", "r²SCAN relaxation (8 atoms, 144 k-points, 5 steps): 30 s on 4 vCPUs (AMD EPYC).", "r²SCAN single point with band energies (8 atoms, 192 k-points, bands at 108 k-points): 10 s on 16 vCPUs (AMD EPYC).", "Together these used 44 vCPU-minutes."]}}